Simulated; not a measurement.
{"formula": "EuPb3", "space_group": "Pm-3m", "property": "Mössbauer parameters", "of": {"nucleus": "151Eu"}, "method": {"name": "r²SCAN", "program": "dft", "known_error": "In our tests its isomer shifts missed 26 measured ones by 1.3 mm/s on average, of a range of 14."}, "notes": ["The parameters are for atoms at rest. Velocities are for the γ ray of 21.54 keV. The coupling is eQVzz, for the ground level's tabulated quadrupole moment Q of +903 mb (Stone, IAEA, INDC(NDS)-0833, 2021).", "The isomer shift is against EuF₃, from the density at the nucleus by a straight line that is fitted to the measured shifts of 26 sites. It spreads the shifts of Eu(II) about half as widely again as they are measured. For Eu(III) it has held only in oxides and a fluoride. Beside Cl and Br, r²SCAN left that ion partly divalent, and its shift 4 mm/s too low. We haven't compared this nucleus's calculated couplings with measured ones.", "Spin–orbit coupling is left out, which can move the gradients at and beside Eu and Pb. In our tests it moved some heavy elements' by next to nothing, and Bi's in Bi₂Se₃ by over half.", "The gradients are those of the magnetic state, whose order, uneven filling of the orbitals or slight distortion can give a site a gradient or an asymmetry that the structure's symmetry forbids.", "In a metal, Eu that is really trivalent or of intermediate valence can come out too nearly divalent, with a shift that is several mm/s too low.", "The remaining notes are on the crystal's structure and ground state.", "r²SCAN puts Eu's filled 4f levels too high, which narrows the gap of a compound of divalent Eu or closes it, and its volume can be 5% too small.", "r²SCAN can choose the wrong magnetic order in a metal."], "caution": "Some of these results are doubtful; see the notes after them.", "structure": {"cell": {"a": 4.932}, "sites": [["Eu", "1a", 0, 0, 0], ["Pb", "3c", 0, 0.5, 0.5]], "relaxed_in": "r²SCAN", "starting_structure": "a measured one from the Crystallography Open Database"}, "values": {"sites": {"Eu": {"isomer_shift_mm_per_s": -10.0, "quadrupole_coupling_mm_per_s": -0.17}}}, "ground_state": {"method": "r²SCAN", "program": "dft", "energy_above_hull_meV_per_atom": 0, "magnetic_order": "antiferromagnetic"}, "notes_on_the_results": {"notes": ["At Eu, a coarser mesh of k-points changes the quadrupole coupling by 0.07 mm/s.", "So its gradient, in 10²¹ V/m², isn't given as a value: Vzz = −0.135 along ⟨100⟩ and η = 0.", "No hyperfine field is given, since in our tests at Eu and Gd its contact part was 3 to 8 times the whole measured field.", "The structure's symmetry would allow no gradient at Eu, but the magnetic order, or a distortion too slight to be shown, breaks that symmetry.", "The remaining notes are on the crystal's structure and ground state.", "Learned potentials relaxed some other structures of this formula and put them higher, and DFT didn't calculate them, so one may still be lower.", "Spin–orbit coupling takes the ground state's density of states at the Fermi level from 0.27 to 0.40 per eV per atom."]}, "run_times": {"this_property": ["r²SCAN single point with electric field gradients, 2 runs (8 atoms, spin-polarised): 10 s (810 k-points) and 30 s (1,690 k-points) on 16 vCPUs (AMD EPYC)."]}}